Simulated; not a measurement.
{"formula": "C10H12CoN2O8P2", "space_group": "P-1", "property": "orbital make-up of the electronic states", "method": {"name": "r²SCAN+rVV10, with Löwdin's projections of the states", "program": "our DFT code", "known_error": "In our tests on 61 crystals, our DFT code and VASP agreed within 0.05 eV on a centre and 1 point on a share nine times in ten, but another choice of orbitals often changes a share by 10 to 60% of itself, and typically moves a centre by 0.1 eV, or by 0.3 for an early metal's d and 0.7 for a metal's p."}, "notes": ["Our DFT code projects the states on free atoms' orbitals, made orthogonal by Löwdin's method, and our own script averages over energy, so counts and shares are approximate.", "A shell's centre is the mean energy of the middle 80% of its filled states, over all its element's atoms, and its marks are the means around their 10% and 90% points. Its count includes its share of the bonds, so a formally empty shell has one too.", "Energies are from the valence-band top, and states are counted down to −12 eV. A shell may have gaps between its marks, so its centre is a mean and needn't be a level. Weight in a distant band can pull a mark far out, and the centre too.", "The shares of the highest filled and the lowest empty state are means over any states that are degenerate with them. Those within 0.3 eV can differ, since a flatter band nearby can outweigh that state.", "The rest of the states lies in shells that aren't named, such as most elements' outer s, or in no orbital, as between the atoms. Most metals' empty p shells aren't projected on, so their neighbours' counts and shares take in part of that weight.", "The remaining notes are on the crystal's structure and ground state.", "Without a U, the gap in r²SCAN+rVV10 of a compound with moments on an open d shell can be several times too narrow.", "r²SCAN+rVV10 can choose the wrong magnetic order, or give one to a crystal that really has none."], "caution": "Some of these results are doubtful; see the notes after them.", "values": {"filled_shells": {"N 2p": {"electrons_per_atom": 3.4, "centre_eV": -5.14, "lower_mark_eV": -9.5, "upper_mark_eV": -2.2}, "H 1s": {"electrons_per_atom": 0.6, "centre_eV": -7.09, "lower_mark_eV": -10.5, "upper_mark_eV": -4.1}, "Co 3d": {"electrons_per_atom": 7.2, "centre_eV": -1.86, "lower_mark_eV": -5.1, "upper_mark_eV": 0.0}, "C 2p": {"electrons_per_atom": 2.6, "centre_eV": -5.52, "lower_mark_eV": -9.4, "upper_mark_eV": -2.2}, "P 3p": {"electrons_per_atom": 1.1, "centre_eV": -7.03, "lower_mark_eV": -9.6, "upper_mark_eV": -4.1}, "O 2p": {"electrons_per_atom": 5.0, "centre_eV": -4.72, "lower_mark_eV": -9.0, "upper_mark_eV": -2.4}}, "shares_within_0.3_eV_of_the_valence_band_top_percent": {"Co 3d": 77, "O 2p": 10, "N 2p": 5, "C 2p": 4, "the rest": 3}, "shares_within_0.3_eV_of_the_conduction_band_bottom_percent": {"C 2p": 53, "Co 3d": 23, "N 2p": 19, "O 2p": 1, "the rest": 4}, "shares_of_the_highest_filled_state_percent": {"Co 3d": 84, "O 2p": 9, "C 2p": 3, "N 2p": 1, "the rest": 2}, "shares_of_the_lowest_empty_state_percent": {"C 2p": 53, "Co 3d": 22, "N 2p": 20, "O 2p": 1, "the rest": 4}}, "structure": {"cell": {"a": 9.187, "b": 8.162, "c": 9.818, "alpha": 93.05, "beta": 103.96, "gamma": 100.98}, "sites": [["N", "2i", 0.0815, 0.2255, 0.1661], ["N", "2i", 0.1862, 0.7033, 0.9152], ["H", "2i", 0.1088, 0.6582, 0.2313], ["H", "2i", 0.0714, 0.8439, 0.454], ["H", "2i", 0.0779, 0.2097, 0.8217], ["H", "2i", 0.244, 0.1657, 0.3288], ["H", "2i", 0.3652, 0.5861, 0.283], ["H", "2i", 0.3158, 0.6109, 0.5133], ["H", "2i", 0.3416, 0.2509, 0.6492], ["H", "2i", 0.3146, 0.106, 0.9124], ["H", "2i", 0.3778, 0.6647, 0.8563], ["H", "2i", 0.4039, 0.0867, 0.1742], ["H", "2i", 0.5079, 0.5984, 0.0968], ["H", "2i", 0.489, 0.8407, 0.5084], ["Co", "2i", 0.0612, 0.7292, 0.7132], ["C", "2i", 0.0345, 0.2398, 0.0264], ["C", "2i", 0.1119, 0.7062, 0.0174], ["C", "2i", 0.1721, 0.6621, 0.1514], ["C", "2i", 0.1179, 0.1995, 0.9333], ["C", "2i", 0.2122, 0.174, 0.2161], ["C", "2i", 0.3157, 0.6217, 0.1802], ["C", "2i", 0.2518, 0.1427, -0.0149], ["C", "2i", 0.3241, 0.6646, 0.9434], ["C", "2i", 0.3002, 0.1304, 0.1289], ["C", "2i", 0.3944, 0.6255, 0.0756], ["P", "2i", 0.1717, 0.3994, 0.5778], ["P", "2i", 0.3037, 0.9358, 0.5738], ["O", "2i", 0.0641, 0.2473, 0.4848], ["O", "2i", 0.0966, 0.5054, 0.6569], ["O", "2i", 0.1714, 0.8952, 0.4337], ["O", "2i", 0.2401, 0.907, 0.7001], ["O", "2i", 0.2973, 0.3392, 0.6912], ["O", "2i", 0.254, 0.4976, 0.4738], ["O", "2i", 0.3994, 0.1096, 0.5769], ["O", "2i", 0.4106, 0.8052, 0.5659]], "relaxed_in": "r²SCAN+rVV10", "starting_structure": "a measured one from the Crystallography Open Database"}, "ground_state": {"method": "r²SCAN+rVV10", "program": "our DFT code", "energy_above_hull_meV_per_atom": 145, "magnetic_order": "antiferromagnetic"}, "notes_on_the_results": {"notes": ["What a shell has below the lowest energy that is counted, as in the 2s bands of N, O and F, is left out, so its count can be short. That limit may run through a band here, so the marks and centres of H 1s may depend on it.", "The remaining notes are on the crystal's structure and ground state.", "The crystal's relaxation moved far from the starting structure.", "Its cell's b ends 7% shorter than in the measured structure from which it began. The calculation leaves out thermal and zero-point expansion."]}, "run_times": {"this_property": ["Our DFT code, r²SCAN+rVV10 single point with density of states (70 atoms, 36 k-points, 294-point k-mesh for the density of states, spin-polarised): 8.4 min on 16 vCPUs (AMD EPYC)."]}}